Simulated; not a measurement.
{"molecule": "TiCl(OEt)", "what": "How chloro(ethoxo)titanium ionises, takes up an electron and breaks into ions, in the gas", "formula": "C2H5ClOTi", "ligands": {"OEt": "ethoxo"}, "about": "Each species is calculated as one molecule in vacuum, in its lowest form found. Molecules are chosen to fill series, and some have never been made.", "series": ["The ions of MCl(OEt), in the gas", "The ions of TiClX, in the gas", "The ions of TiClₙ(OEt), in the gas", "The ions of TiCl₂₋ₙ(OEt)ₙ, in the gas", "Ions by the loss of Cl from MCl(OEt), in the gas", "Ions by the loss of Cl from TiClX, in the gas", "Ions by the loss of Cl from TiClₙ(OEt), in the gas", "Ions by the loss of OEt from MCl(OEt), in the gas", "Ions by the loss of X from TiClX, in the gas", "Ions by the loss of OEt from TiClₙ(OEt), in the gas"], "method": {"program": "PySCF 2.15.1, with density fitting. Our own code converges most of its orbitals, by direct minimisation, moves the atoms, and does some of its sums in a faster order.", "structures": "Relaxed in ωB97X-D3(BJ) and def2-TZVP (def2-SVP on C and H past 12 atoms), with core potentials beyond Kr, and with diffuse s and p functions for an anion. Differences of its forces gave the harmonic vibrations. Hirshfeld's charges and spins rest on spherical, spin-restricted Hartree–Fock atoms in their ground configurations, with fractional fillings.", "search": "A neutral's shapes, conformers and spins were searched with the learned potential OrbMol-v2, and then with DFT. Each ion was relaxed in its likely spins, first in def2-SVP, from the neutral's structure, from forms that the potential proposed and, with up to 8 atoms, from stretched and bent ones. It's the lowest form that any start reached, even if its bonds changed. Other isomers weren't searched for, and may lie lower.", "energies": "Differences of single points on those structures, with all electrons and scalar relativity (X2C), in x2c-TZVPPall with diffuse s, p and d functions (on H, x2c-TZVPall with a diffuse s). Each electronic state is the lowest found in ωB97X-D3(BJ), and the other methods start from it. Open shells are unrestricted, and so is a singlet where that was found to lower it. The main method is ωB97M-V, whose VV10 term is added after convergence, and B2GP-PLYP is a double hybrid. Each species has the spin that is lowest in ωB97M-V, unless all three other functionals put another lower. PBE0, and r²SCAN more so, tend to spread a hole or an extra electron too widely, which makes such ions too stable. An anion counts only if it holds its electron, in ωB97M-V and at its own structure, since the energy of one that doesn't depends on the basis.", "CCSD(T)": "On BHandHLYP's determinant of the same state, in x2c-QZVPPall with diffuse s to f functions (on H, x2c-TZVPPall with diffuse s and p). The empty orbitals are cut to the natural ones with fillings over about 10⁻⁴, and MP2 adds the rest. The valence is correlated, with the outer core of groups 1 to 12 and the filled d shell of groups 13 and 14. It isn't extrapolated to a complete basis.", "shared_terms": "Every method's value includes the same spin–orbit shift, from two-component X2C with Boettger's screening, in a split-valence basis, with 30% exact and 70% non-collinear Slater exchange, whose spin part is scaled where a transition metal's spin would otherwise change. In tests that scaling itself lowered a state by up to 0.14 eV (2% of an ionisation energy), and which states had it isn't recorded. The shift can also miss much of a degenerate level's lowering, which matters most in small radicals of heavy metals. Adiabatic values and thresholds are for 0 K, with the same unscaled zero-point energies. Vertical ones have none. An affinity is positive where the anion lies below the neutral.", "neutrals_whose_search_was_refined_in_PBE0-D3(BJ)_in_dft": ["TiCl", "OEt"]}, "checks_against_measurements": ["On 24 measured vertical ionisation energies of transition metals' compounds (d⁰ and d¹⁰ halides and oxides, metallocenes and two carbonyls), ωB97M-V is off by a mean of 0.22 eV (2.3%), which passes the limit of 5% that was set beforehand, as do its trends. It had no case like this one, so this counts as unchecked.", "On 23 measured adiabatic ionisation energies of transition metals' compounds (small oxides, carbonyls, Cp compounds and three monofluorides), ωB97M-V is off by a mean of 0.22 eV (2.9%), which passes the limit of 5% that was set beforehand, as do its trends. It had no case like this one, so this counts as unchecked.", "On 36 measured adiabatic electron affinities of transition metals' compounds (mostly oxides and carbonyls, with only two halides), ωB97M-V is off by a mean of 0.20 eV (9.8%), which passes the limit of 12% that was set beforehand, as do its trends. It had no case like this one, so this counts as unchecked.", "On 14 measured vertical detachment energies (two thirds of them of metal halides' closed-shell anions), ωB97M-V is off by a mean of 0.13 eV (2.7%), but that is too few to judge. It gave no value for 1 more. Its mean signed error is -2.0%, and its largest is 0.22 eV. Its differences between related molecules are 17% off, and 5 of the 5 that are clearly not zero have the right sign. The other methods' mean errors are PBE0-D3(BJ) 11.1% on 14, r²SCAN-D4 15.0% on 14, B2GP-PLYP-D3(BJ) 5.4% on 14, CCSD(T) 1.2% on 14.", "On 16 measured thresholds of dissociative ionisation (of halomethanes, three hydrides and three carbonyls), ωB97M-V is off by a mean of 0.25 eV (2.1%), which passes the limit of 3% that was set beforehand, as do its trends. It had no case like this one, so this counts as unchecked.", "Vertical affinities and the other thresholds have no check of their own."], "check_of_the_search": "120 of these molecules, of up to 25 atoms, were drawn at random and calculated again from other starts, with twice the search. Of 63 main-group ones, 59 kept their ionisation energies and adiabatic affinity within 0.05 eV (about 0.5% of an ionisation energy), and in 1 a value changed by over 0.2 eV or only one search found the ion. Of 57 with a transition metal, 54 kept their ionisation energies and adiabatic affinity within 0.05 eV (about 0.5% of an ionisation energy), and in none a value changed by over 0.2 eV or only one search found the ion.", "check_in_a_second_code": "Psi4 1.11 repeated ωB97M-V's single points for 56 small molecules drawn at random, from its own first guess and with no search for the electronic state. Of 99 adiabatic ionisation energies and affinities, 88 agree within 0.02 eV (about 0.2% of an ionisation energy, or 1% of an affinity), and 9 differ by over 0.1 eV. In 8 of those Psi4's total energies are the higher, as they would be if it stopped in a higher state. The median difference is 0.3 meV. ", "doubts": ["Some of these results are doubtful; see the notes after them."], "ionisation": {"vertical_ionisation_energy": {"eV": {"ωB97M-V": 7.34, "PBE0-D3(BJ)": 7.32, "r²SCAN-D4": 7.27, "B2GP-PLYP-D3(BJ)": 7.29, "CCSD(T)": 7.35}, "agreement": "They agree on its sign, and span 0.08 eV (1% of ωB97M-V's).", "of_which_eV": {"spin–orbit": 0.0}}, "adiabatic_ionisation_energy": {"eV": {"ωB97M-V": 7.05, "PBE0-D3(BJ)": 7.03, "r²SCAN-D4": 6.95, "B2GP-PLYP-D3(BJ)": 7.02, "CCSD(T)": 7.08}, "agreement": "They agree on its sign, and span 0.13 eV (2% of ωB97M-V's).", "of_which_eV": {"zero-point": 0.02, "spin–orbit": 0.0}}, "the_ion's_relaxation_from_the_neutral's_structure_in_ωB97M-V_eV": -0.31, "the_orbital_that_is_emptied_in_ωB97M-V": {"percent_on": {"Ti 3d": 52, "Ti 4s": 43}, "rms_radius_Å": 1.5, "without_that_electron_it_is_a": "doublet"}}, "attachment": {"vertical_electron_affinity": {"eV": {"ωB97M-V": 0.9, "PBE0-D3(BJ)": 0.66, "r²SCAN-D4": 0.65, "B2GP-PLYP-D3(BJ)": 0.72, "CCSD(T)": 0.9}, "agreement": "They agree on its sign, and span 0.25 eV (28% of ωB97M-V's).", "of_which_eV": {"spin–orbit": 0.0}}, "adiabatic_electron_affinity": {"eV": {"ωB97M-V": 0.96, "PBE0-D3(BJ)": 0.71, "r²SCAN-D4": 0.7, "B2GP-PLYP-D3(BJ)": 0.75, "CCSD(T)": 0.93}, "agreement": "They agree on its sign, and span 0.26 eV (27% of ωB97M-V's).", "of_which_eV": {"zero-point": 0.02, "spin–orbit": 0.0}}, "anion's_vertical_detachment_energy": {"eV": {"ωB97M-V": 0.98, "PBE0-D3(BJ)": 0.74, "r²SCAN-D4": 0.74, "B2GP-PLYP-D3(BJ)": 0.79, "CCSD(T)": 0.97}, "agreement": "They agree on its sign, and span 0.24 eV (24% of ωB97M-V's).", "of_which_eV": {"spin–orbit": 0.0}}, "the_ion's_relaxation_from_the_neutral's_structure_in_ωB97M-V_eV": -0.03, "the_extra_electron's_orbital_in_the_relaxed_anion_in_ωB97M-V": {"percent_on": {"Ti 4s": 58, "Ti 3d": 36, "beyond the free atoms' filled and partly filled shells": 5}, "rms_radius_Å": 2.2, "without_that_electron_it_is_a": "triplet"}}, "breaking": {"a_threshold_is": "The least energy that an electron has to bring, for two parts at rest in their lowest forms. An ion can appear later than that, since no barrier or rate of breaking is calculated, and attachment happens only at the molecule's resonances, which aren't calculated either. A negative threshold means that the step gives out energy. To break a bond into neutrals or an ion pair, an electron usually has to excite the molecule first, which can take several eV more than the energy given. Only the breaks that are listed were calculated, and another, such as one within a ligand or the loss of H2 or HX, may need less.", "breaks": [{"parts": [{"species": "Ti(OEt)", "name": "ethoxotitanium", "spins": {"Ti(OEt)": "quartet", "Ti(OEt)⁺": "triplet", "Ti(OEt)⁻": "triplet"}, "in_ωB97M-V_eV": {"adiabatic ionisation energy": 5.97, "adiabatic electron affinity": 0.78}}, {"species": "Cl", "name": "chlorine atom", "spins": {"Cl": "doublet", "Cl⁺": "triplet", "Cl⁻": "singlet"}, "in_ωB97M-V_eV": {"adiabatic ionisation energy": 12.99, "adiabatic electron affinity": 3.59}}], "thresholds": [{"bond dissociation energy at 0 K": "TiCl(OEt) → Ti(OEt) + Cl", "eV": {"ωB97M-V": 5.29, "PBE0-D3(BJ)": 5.22, "r²SCAN-D4": 5.3, "B2GP-PLYP-D3(BJ)": 5.39, "CCSD(T)": 5.46}, "agreement": "They agree on its sign, and span 0.24 eV (5% of ωB97M-V's).", "of_which_eV": {"zero-point": -0.05, "spin–orbit": -0.04}}, {"dissociative ionisation": "e⁻ + TiCl(OEt) → Ti(OEt)⁺ + Cl + 2 e⁻", "eV": {"ωB97M-V": 11.26, "PBE0-D3(BJ)": 11.24, "r²SCAN-D4": 11.26, "B2GP-PLYP-D3(BJ)": 11.29, "CCSD(T)": 11.37}, "agreement": "They agree on its sign, and span 0.13 eV (1% of ωB97M-V's).", "of_which_eV": {"zero-point": -0.03, "spin–orbit": -0.04}, "dissociation_energy_of_TiCl(OEt)⁺_into_these_in_ωB97M-V_eV": 4.21}, {"dissociative ionisation": "e⁻ + TiCl(OEt) → Ti(OEt) + Cl⁺ + 2 e⁻", "eV": {"ωB97M-V": 18.27, "PBE0-D3(BJ)": 18.19, "r²SCAN-D4": 18.33, "B2GP-PLYP-D3(BJ)": 18.28, "CCSD(T)": 18.36}, "agreement": "They agree on its sign, and span 0.17 eV (1% of ωB97M-V's).", "of_which_eV": {"zero-point": -0.05, "spin–orbit": -0.01}, "dissociation_energy_of_TiCl(OEt)⁺_into_these_in_ωB97M-V_eV": 11.22}, {"dissociative attachment": "e⁻ + TiCl(OEt) → Ti(OEt)⁻ + Cl", "eV": {"ωB97M-V": 4.5, "PBE0-D3(BJ)": 4.61, "r²SCAN-D4": 4.74, "B2GP-PLYP-D3(BJ)": 4.67, "CCSD(T)": 4.56}, "agreement": "They agree on its sign, and span 0.24 eV (5% of ωB97M-V's).", "of_which_eV": {"zero-point": -0.07, "spin–orbit": -0.04}, "dissociation_energy_of_TiCl(OEt)⁻_into_these_in_ωB97M-V_eV": 5.46}, {"dissociative attachment": "e⁻ + TiCl(OEt) → Ti(OEt) + Cl⁻", "eV": {"ωB97M-V": 1.7, "PBE0-D3(BJ)": 1.7, "r²SCAN-D4": 1.73, "B2GP-PLYP-D3(BJ)": 1.88, "CCSD(T)": 1.93}, "agreement": "They agree on its sign, and span 0.23 eV (14% of ωB97M-V's).", "of_which_eV": {"zero-point": -0.05, "spin–orbit": 0.0}, "dissociation_energy_of_TiCl(OEt)⁻_into_these_in_ωB97M-V_eV": 2.66}, {"ion pair": "e⁻ + TiCl(OEt) → Ti(OEt)⁺ + Cl⁻ + e⁻", "eV": {"ωB97M-V": 7.68, "PBE0-D3(BJ)": 7.72, "r²SCAN-D4": 7.69, "B2GP-PLYP-D3(BJ)": 7.78, "CCSD(T)": 7.85}, "agreement": "They agree on its sign, and span 0.17 eV (2% of ωB97M-V's).", "of_which_eV": {"zero-point": -0.03, "spin–orbit": 0.0}}]}, {"parts": [{"species": "TiCl", "name": "titanium monochloride", "spins": {"TiCl": "quartet", "TiCl⁺": "triplet", "TiCl⁻": "triplet"}, "in_ωB97M-V_eV": {"adiabatic ionisation energy": 6.91, "adiabatic electron affinity": 1.16}}, {"species": "OEt", "name": "ethoxyl radical", "spins": {"OEt": "doublet", "OEt⁺": "singlet", "OEt⁻": "singlet"}, "in_ωB97M-V_eV": {"adiabatic ionisation energy, to OEt⁺ (rearranged)": 6.28, "adiabatic electron affinity": 1.55}, "notes": ["OEt⁺ has 1 stretched or broken C–H bond (1.89 Å) and 1 new O–H contact at a bonding distance (0.98 Å).", "In the search's def2-SVP, the lowest form with the neutral's bonds is a triplet 3.9 eV higher, which may not be a minimum."]}], "thresholds": [{"bond dissociation energy at 0 K": "TiCl(OEt) → TiCl + OEt", "eV": {"ωB97M-V": 4.72, "PBE0-D3(BJ)": 4.61, "r²SCAN-D4": 4.66, "B2GP-PLYP-D3(BJ)": 4.95, "CCSD(T)": 5.12}, "agreement": "They agree on its sign, and span 0.51 eV (11% of ωB97M-V's).", "of_which_eV": {"zero-point": -0.16, "spin–orbit": 0.0}}, {"dissociative ionisation": "e⁻ + TiCl(OEt) → TiCl⁺ + OEt + 2 e⁻", "eV": {"ωB97M-V": 11.64, "PBE0-D3(BJ)": 11.67, "r²SCAN-D4": 11.84, "B2GP-PLYP-D3(BJ)": 11.91, "CCSD(T)": 12.13}, "agreement": "They agree on its sign, and span 0.49 eV (4% of ωB97M-V's).", "of_which_eV": {"zero-point": -0.16, "spin–orbit": 0.0}, "dissociation_energy_of_TiCl(OEt)⁺_into_these_in_ωB97M-V_eV": 4.58}, {"dissociative ionisation": "e⁻ + TiCl(OEt) → TiCl + OEt⁺ (rearranged) + 2 e⁻", "eV": {"ωB97M-V": 11.0, "PBE0-D3(BJ)": 11.01, "r²SCAN-D4": 11.1, "B2GP-PLYP-D3(BJ)": 11.24, "CCSD(T)": 11.44}, "agreement": "They agree on its sign, and span 0.44 eV (4% of ωB97M-V's).", "of_which_eV": {"zero-point": -0.04, "spin–orbit": 0.0}, "dissociation_energy_of_TiCl(OEt)⁺_into_these_in_ωB97M-V_eV": 3.95}, {"dissociative attachment": "e⁻ + TiCl(OEt) → TiCl⁻ + OEt", "eV": {"ωB97M-V": 3.56, "PBE0-D3(BJ)": 3.63, "r²SCAN-D4": 3.78, "B2GP-PLYP-D3(BJ)": 3.82, "CCSD(T)": 3.84}, "agreement": "They agree on its sign, and span 0.28 eV (8% of ωB97M-V's).", "of_which_eV": {"zero-point": -0.17, "spin–orbit": 0.0}, "dissociation_energy_of_TiCl(OEt)⁻_into_these_in_ωB97M-V_eV": 4.52}, {"dissociative attachment": "e⁻ + TiCl(OEt) → TiCl + OEt⁻", "eV": {"ωB97M-V": 3.18, "PBE0-D3(BJ)": 3.15, "r²SCAN-D4": 3.16, "B2GP-PLYP-D3(BJ)": 3.34, "CCSD(T)": 3.47}, "agreement": "They agree on its sign, and span 0.32 eV (10% of ωB97M-V's).", "of_which_eV": {"zero-point": -0.15, "spin–orbit": 0.0}, "dissociation_energy_of_TiCl(OEt)⁻_into_these_in_ωB97M-V_eV": 4.13}, {"ion pair": "e⁻ + TiCl(OEt) → TiCl⁻ + OEt⁺ (rearranged) + e⁻", "eV": {"ωB97M-V": 9.84, "PBE0-D3(BJ)": 10.04, "r²SCAN-D4": 10.22, "B2GP-PLYP-D3(BJ)": 10.11, "CCSD(T)": 10.15}, "agreement": "They agree on its sign, and span 0.38 eV (4% of ωB97M-V's).", "of_which_eV": {"zero-point": -0.05, "spin–orbit": 0.0}}]}], "notes": ["In ωB97M-V the lowest dissociative ionisation here is e⁻ + TiCl(OEt) → TiCl + OEt⁺ (rearranged) + 2 e⁻, at 11.00 eV. Another is lower in CCSD(T).", "Of the thresholds given, the lowest whose ion keeps its own bonds is e⁻ + TiCl(OEt) → Ti(OEt)⁺ + Cl + 2 e⁻, at 11.26 eV.", "In ωB97M-V the lowest dissociative attachment here is e⁻ + TiCl(OEt) → Ti(OEt) + Cl⁻, at 1.70 eV. It's the lowest in the other methods too."]}, "structures": [{"species": "TiCl(OEt)", "spin": "triplet", "⟨S²⟩_in_ωB97M-V": 2.0, "spins_relaxed": ["singlet", "triplet"], "electronic_energies_of_other_low_spins_over_this_one_eV": {"singlet": {"ωB97M-V": 0.32, "PBE0-D3(BJ)": 0.42, "r²SCAN-D4": 0.44, "B2GP-PLYP-D3(BJ)": 0.42, "note": "This is a mixture of spins (⟨S²⟩ is 1.00 in ωB97M-V), so the pure singlet's gap may differ much. It's probably about twice as large."}}, "starts_relaxed": {"by the learned potential": 66, "by DFT": 4}, "in_ωB97X-D3(BJ)": {"parts": [{"part": "Ti", "count": 1, "Hirshfeld_charge_e": 0.49, "Hirshfeld_spin": 1.96}, {"part": "Cl", "count": 1, "distances_Å": {"Ti–Cl": 2.273}, "Hirshfeld_charge_e": -0.29, "Hirshfeld_spin": 0.02}, {"part": "OEt", "count": 1, "distances_Å": {"Ti–O": 1.801}, "Hirshfeld_charge_e": -0.2, "Hirshfeld_spin": 0.02}], "angles_degrees": {"Cl–Ti–O": [177]}, "zero_point_energy_eV": 1.945, "atoms_Å": "Ti 0.000 0.000 0.000; Cl -1.546 1.231 1.123; C 3.524 -0.806 -1.676; C 2.205 -1.559 -1.725; O 1.224 -0.909 -0.958; H 3.401 0.206 -2.070; H 4.280 -1.321 -2.274; H 3.885 -0.736 -0.647; H 2.334 -2.578 -1.341; H 1.850 -1.638 -2.759"}}, {"species": "TiCl(OEt)⁺", "spin": "doublet", "⟨S²⟩_in_ωB97M-V": 0.75, "spins_relaxed": ["doublet", "quartet"], "starts_relaxed": {"by the learned potential": 26, "by DFT": 4}, "in_ωB97X-D3(BJ)": {"parts": [{"part": "Ti", "count": 1, "Hirshfeld_charge_e": 1.01, "Hirshfeld_spin": 1.01}, {"part": "Cl", "count": 1, "distances_Å": {"Ti–Cl": 2.166}, "Hirshfeld_charge_e": -0.09, "Hirshfeld_spin": 0.01}, {"part": "OEt", "count": 1, "distances_Å": {"Ti–O": 1.704}, "Hirshfeld_charge_e": 0.07, "Hirshfeld_spin": -0.02}], "angles_degrees": {"Cl–Ti–O": [128]}, "zero_point_energy_eV": 1.963, "atoms_Å": "Ti 0.000 0.000 0.000; Cl -0.647 1.152 1.716; C -3.403 -0.868 -1.213; C -2.121 -1.302 -1.884; O -0.973 -0.793 -1.152; H -4.249 -1.261 -1.780; H -3.487 0.221 -1.192; H -3.466 -1.256 -0.195; H -2.023 -0.911 -2.898; H -2.003 -2.387 -1.903"}}, {"species": "TiCl(OEt)⁻", "spin": "doublet", "⟨S²⟩_in_ωB97M-V": 0.77, "spins_relaxed": ["doublet", "quartet"], "electronic_energies_of_other_low_spins_over_this_one_eV": {"quartet": {"ωB97M-V": 0.47, "PBE0-D3(BJ)": 0.14, "r²SCAN-D4": 0.13, "B2GP-PLYP-D3(BJ)": 0.41}}, "starts_relaxed": {"by the learned potential": 44, "by DFT": 6}, "in_ωB97X-D3(BJ)": {"parts": [{"part": "Ti", "count": 1, "Hirshfeld_charge_e": -0.19, "Hirshfeld_spin": 1.02}, {"part": "Cl", "count": 1, "distances_Å": {"Ti–Cl": 2.324}, "Hirshfeld_charge_e": -0.41, "Hirshfeld_spin": 0.0}, {"part": "OEt", "count": 1, "distances_Å": {"Ti–O": 1.831}, "Hirshfeld_charge_e": -0.39, "Hirshfeld_spin": -0.01}], "angles_degrees": {"Cl–Ti–O": [178]}, "zero_point_energy_eV": 1.923, "atoms_Å": "Ti 0.000 0.000 0.000; Cl 1.662 1.624 -0.069; C -1.933 -3.166 1.457; C -2.273 -2.246 0.288; O -1.314 -1.270 0.111; H -2.703 -3.936 1.589; H -0.970 -3.653 1.281; H -1.851 -2.583 2.379; H -2.372 -2.849 -0.630; H -3.256 -1.781 0.469"}}], "notes_on_the_results": {"doubts": ["ωB97M-V is 0.49 eV from CCSD(T) for e⁻ + TiCl(OEt) → TiCl⁺ + OEt + 2 e⁻ (and over 0.35 eV for 2 more thresholds), so the main value is unsure.", "In the reference determinant of B2GP-PLYP-D3(BJ), TiCl(OEt)⁻ is a mixture of spins (⟨S²⟩ is 0.98, against 0.75 for a pure doublet), which makes B2GP-PLYP-D3(BJ) less sure.", "The methods disagree on the spin of Ti(OEt): the doublet is lower in ωB97M-V, by up to 0.07 eV. The relaxed Ti(OEt) is taken as the quartet in every method.", "OEt keeps 1 imaginary mode, of up to 64i cm⁻¹, which pushing the atoms that way didn't remove.", "In the reference determinant of B2GP-PLYP-D3(BJ), TiCl(OEt)⁻ at the neutral's structure is a mixture of spins (⟨S²⟩ is 0.98, against 0.75 for a pure doublet), which makes B2GP-PLYP-D3(BJ) less sure."]}, "run_times": ["search over shapes, conformers and spins, with the learned potential OrbMol-v2, 2 runs (9 to 10 atoms): 26 to 45 s each on 4 vCPUs (AMD EPYC).", "ωB97X-D3(BJ) relaxations of a neutral species, with its vibrations, and its single points in four functionals and with spin–orbit coupling, and its ions at that structure, its Hartree–Fock orbitals and its dipole in small fields, in PySCF, 5 runs (1 to 10 atoms): 20 to 2,068 s each on 4 vCPUs (AMD EPYC, Intel Xeon).", "CCSD(T) in a quadruple-zeta basis, in PySCF, 6 runs (10 atoms): 843 to 1,691 s each on 16 vCPUs (AMD EPYC, Intel Xeon).", "search over the ions' shapes, conformers and spins, with the learned potential OrbMol-v2, 3 runs (8 to 10 atoms): 46 to 68 s each on 4 vCPUs (AMD EPYC, Intel Xeon).", "ωB97X-D3(BJ) relaxations of a cation, with its vibrations, and its single points in four functionals and with spin–orbit coupling, in PySCF, 5 runs (1 to 10 atoms): 14 to 789 s each on 4 vCPUs (AMD EPYC).", "ωB97X-D3(BJ) relaxations of an anion, with its vibrations, and its single points in four functionals and with spin–orbit coupling, in PySCF, 5 runs (1 to 10 atoms): 13 to 2,457 s each on 4 vCPUs (AMD EPYC, Intel Xeon).", "CCSD(T) in a quadruple-zeta basis, in PySCF, 6 runs (9 atoms): 489 to 1,183 s each on 8 vCPUs (AMD EPYC).", "CCSD(T) in a quadruple-zeta basis, in PySCF, 9 runs (1 to 8 atoms): 6 to 244 s each on 4 vCPUs (AMD EPYC, Intel Xeon)."]}